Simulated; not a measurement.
{"formula": "Sr2HfZrO6", "space_group": "Fm-3m", "property": "orbital make-up of the electronic states", "method": {"name": "r²SCAN, with Löwdin's projections of the states", "program": "our DFT code", "known_error": "In our tests on 61 crystals, our DFT code and VASP agreed within 0.05 eV on a centre and 1 point on a share nine times in ten, but another choice of orbitals often changes a share by 10 to 60% of itself, and typically moves a centre by 0.1 eV, or by 0.3 for an early metal's d and 0.7 for a metal's p."}, "notes": ["Our DFT code projects the states on free atoms' orbitals, made orthogonal by Löwdin's method, and our own script averages over energy, so counts and shares are approximate.", "A shell's centre is the mean energy of the middle 80% of its filled states, over all its element's atoms, and its marks are the means around their 10% and 90% points. Its count includes its share of the bonds, so a formally empty shell has one too.", "What a shell has below the lowest energy that is counted, as in the 2s bands of N, O and F, is left out, so its count can be short.", "Energies are from the valence-band top, and states are counted down to −12 eV. A shell may have gaps between its marks, so its centre is a mean and needn't be a level. Weight in a distant band can pull a mark far out, and the centre too.", "The shares of the highest filled and the lowest empty state are means over any states that are degenerate with them. Those within 0.3 eV can differ, since a flatter band nearby can outweigh that state.", "The rest of the states lies in shells that aren't named, such as most elements' outer s, or in no orbital, as between the atoms. Most metals' empty p shells aren't projected on, so their neighbours' counts and shares take in part of that weight.", "The empty d shell of Sr is projected on for the shares, and not for the counts.", "The d shell of Sr is wide enough to take in part of the neighbours' states, so its weight in the filled states can be too high.", "These states are calculated without spin–orbit coupling, which would split Hf 5d.", "The remaining notes are on the crystal's structure and ground state.", "The gap in r²SCAN is typically 20 to 30% too narrow, by our tests."], "structure": {"cell": {"a": 8.265}, "sites": [["Sr", "8c", 0.25, 0.25, 0.25], ["Hf", "4a", 0, 0, 0], ["Zr", "4b", 0.5, 0.5, 0.5], ["O", "24e", 0.2491, 0, 0]], "relaxed_in": "r²SCAN", "starting_structure": "a calculated one from the Materials Project"}, "values": {"filled_shells": {"Hf 5d": {"electrons_per_atom": 1.8, "centre_eV": -2.99, "lower_mark_eV": -3.8, "upper_mark_eV": -1.8}, "Zr 4d": {"electrons_per_atom": 1.8, "centre_eV": -3.0, "lower_mark_eV": -3.9, "upper_mark_eV": -1.7}, "O 2p": {"electrons_per_atom": 5.1, "centre_eV": -1.87, "lower_mark_eV": -3.6, "upper_mark_eV": -0.5}}, "shares_within_0.3_eV_of_the_valence_band_top_percent": {"O 2p": 97, "Sr 4d": 2, "the rest": 1}, "shares_within_0.3_eV_of_the_conduction_band_bottom_percent": {"Zr 4d": 49, "Hf 5d": 35, "Sr 4d": 13, "O 2p": 2, "the rest": 1}, "shares_of_the_highest_filled_state_percent": {"O 2p": 99, "the rest": 1}, "shares_of_the_lowest_empty_state_percent": {"Zr 4d": 49, "Hf 5d": 36, "Sr 4d": 15}}, "ground_state": {"method": "r²SCAN", "program": "our DFT code", "energy_above_hull_meV_per_atom": 45, "magnetic_order": "none"}, "notes_on_the_results": {"notes": ["The remaining notes are on the crystal's structure and ground state.", "Another structure of this formula, one from our own calculations in space group P2_1/c, lies 45 meV per atom below the crystal."]}, "run_times": {"this_property": ["Our DFT code, r²SCAN single point with density of states, 2 runs (10 atoms, 6×6×6 k-mesh, 12×12×12 k-mesh for the density of states): 7 to 10 s each on 16 vCPUs (AMD EPYC).", "Of these, the runs added for the analysis of the shells (methods run: r²SCAN) used 1.9 vCPU-minutes.", "Of these, the runs added for the analysis of the band edges (methods run: r²SCAN) used 2.7 vCPU-minutes.", "A calculation may also rest on runs that weren't added for it."]}}